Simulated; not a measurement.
{"formula": "Gd3ZrO", "space_group": "Pm-3m", "property": "electric field gradients and quadrupole couplings", "method": {"name": "r²SCAN", "program": "dft", "known_error": "In our tests on 74 crystals, none a known magnet or with a U, 83 quadrupole couplings lay typically 10% from the measured ones, but small ones can be far off, and in four salts with nearly degenerate d orbitals Fe's Mössbauer splittings were mostly 1.6 to 3 times too large."}, "notes": ["The gradients are for atoms at rest. Vzz is the tensor's principal value of largest size. A coupling is the size of eQVzz/h, for the isotope's tabulated quadrupole moment Q (Stone, IAEA, INDC(NDS)-0833, 2021).", "Spin–orbit coupling is left out, which can move the gradients at and beside Gd. In our tests it moved some heavy elements' by next to nothing, and Bi's in Bi₂Se₃ by over half.", "The gradient at Gd is less sure than the known error says: in our tests on three metals, Gd's was 0.4 to 1.6 times the measured one.", "The remaining notes are on the crystal's structure and ground state.", "r²SCAN can give a metal moments that are too large, or that the real one lacks, and can choose the wrong order."], "caution": "Some of these results are doubtful; see the notes after them.", "values": {"sites": {"Gd": {"Vzz_1e21_V_per_m2": -11.7, "asymmetry": 0.0, "Vzz_axis": "along ⟨100⟩ (towards a neighbouring O)", "isotope": "155Gd", "quadrupole_coupling_size_MHz": 360, "highest_NQR_line_MHz": 180}, "Zr": {"Vzz_1e21_V_per_m2": 0.34, "asymmetry": 0.0, "isotope": "91Zr", "quadrupole_coupling_size_MHz": 1.46, "highest_NQR_line_MHz": 0.439}, "O": {"Vzz_1e21_V_per_m2": -0.43, "asymmetry": 0.0, "isotope": "17O", "quadrupole_coupling_size_MHz": 0.267, "highest_NQR_line_MHz": 0.08}}}, "structure": {"cell": {"a": 4.906}, "sites": [["Gd", "3c", 0, 0.5, 0.5], ["Zr", "1a", 0, 0, 0], ["O", "1b", 0.5, 0.5, 0.5]], "relaxed_in": "r²SCAN", "starting_structure": "a calculated one from the Alexandria database"}, "ground_state": {"method": "r²SCAN", "program": "dft", "energy_above_hull_meV_per_atom": 122, "magnetic_order": "antiferromagnetic"}, "notes_on_the_results": {"notes": ["Among the atoms of Gd, Vzz lies along 3 different directions.", "At Zr and O, a coarser mesh of k-points may change the gradient by up to a quarter, or by 0.04 × 10²¹ V/m² where it is small.", "The gradients are those of the magnetic state, whose order, uneven filling of the orbitals or slight distortion can give a site a gradient or an asymmetry that the structure's symmetry forbids. Where it makes a site's atoms differ, the largest is given. Vzz runs from −11.7 to −10.4 at Gd. An NQR line leaves out the hyperfine field of that order, which would split it.", "The remaining notes are on the crystal's structure and ground state.", "In its magnetic order, a distortion strains the crystal by up to 1.0% and shifts atoms by up to 0.06 Å, which is averaged out in the structure that is given."]}, "run_times": {"this_property": ["r²SCAN single point with electric field gradients, 2 runs (10 atoms, spin-polarised): 47 s (810 k-points) and 78 s (1,690 k-points) on 16 vCPUs (AMD EPYC)."]}}